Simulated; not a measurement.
{"property": "adsorption energy", "adsorbate": "SiBr4", "adsorbate_name": "silicon tetrabromide", "adsorbate_formula": "Br4Si", "surface": "Ru(0001), with a full layer of H in fcc hollows", "series": ["Adsorption of the compounds SiX4 on Ru(0001), with a full layer of H in fcc hollows, changing the ligands", "Adsorption of the compounds MBr4 on Ru(0001), with a full layer of H in fcc hollows, changing the central atom M", "Adsorption of SiBr4 on Ru(0001), changing how the surface is ended"], "definition": "The energy of the slab with one adsorbate, less those of the relaxed clean slab and the free adsorbate, so that a negative one means binding. It has no zero-point, thermal or spin–orbit term.", "method": "Plane-wave PAW DFT, with a dipole correction and Gaussian smearing of 0.2 eV, extrapolated to none. r²SCAN+rVV10 relaxed the slabs at a cutoff of 570 eV with a shifted 2×2 mesh, and their energies are single points with a shifted 3×3 mesh. rev-vdW-DF2 and vdW-DF2 each relaxed the lowest structure and its references again, with no search of its own (so a looser form may be lower in it) and with the slab scaled to its own lattice, at 510 eV (570 for vdW-DF2). The free adsorbate is in a box, at Γ with 0.01 eV of smearing. The DFT code's cutoffs are the middle of a smooth edge, and its single points have its search for lower electronic states. The slab's runs have no spin.", "slab": "The slab was cut from the bulk crystal, with 4 atomic layers. The lowest 2 are held at the bulk's places. Its cell has 64 Ru and 16 H, and one adsorbate on one side, which is 0.99 per nm².", "search": "The learned potential PET-MAD with D3 and another learned potential proposed poses from 208 starts and 48 further moves. DFT took a few steps in 10 trials, and went on to relax 4. The search was for the whole molecule, and didn't look for its reactions, whose products may lie much lower. Starts were put in contact, so a barrier may lie between the gas and a structure here.", "known_errors": "This sort of face wasn't checked against measurements. On others r²SCAN+rVV10 mostly bound small adsorbates too strongly, with mean errors of 23% for atoms, radicals and CO on bare metals, 31% for other molecules there and 41% on bare conducting compounds. Against the RPA on its own structures, on Cu, Ru, Mo and TiN, r²SCAN+rVV10 bound molecules more strongly by 0.42 eV on average (44%, in 38 cases), and atoms and radicals by 0.45 eV (12%, in 17). rev-vdW-DF2 did so by 21% and 13%. In 70 random cases, two searches that were at least as thorough as this one differed by over 0.05 eV in five (by up to 1.2 eV, or about 50%), and in a sixth only one of them found a minimum with the molecule whole. So a lower structure is missed in a few per cent or more. In 25 cases, 1.3 to 2 times the area moved the energy by 0.02 eV on average (1%), and 0.19 at most. On ten metallic faces two more held layers moved CO's and O's energies by 0.06 eV on average (2%), and by 0.13 at most.", "adsorption_energy_eV": {"r²SCAN+rVV10": -0.53, "rev-vdW-DF2": -0.44, "vdW-DF2": -0.44}, "agreement": "The 3 functionals agree on the sign. They span 0.09 eV, or 17% of r²SCAN+rVV10's value.", "log10_of_the_desorption_rate_per_s": {"about": "Only an estimate, which takes the binding energy for the barrier. Its prefactor of 1e16 per second is assumed, and could be off by two or three powers of ten. Each 0.1 eV of error in the energy is about another, and r²SCAN+rVV10 mostly binds too strongly, so the true rate is probably higher, and may lie outside the range. A reaction may come first.", "150 °C": {"r²SCAN+rVV10": 10, "range_over_the_functionals": [10, 11]}, "300 °C": {"r²SCAN+rVV10": 11, "range_over_the_functionals": [11, 12]}}, "in_r²SCAN+rVV10": {"geometry": {"about": "A bond here is a distance within 0.4 Å of the sum of two covalent radii, or 0.3 Å with H.", "binding": "No atom of it is within bonding distance of the surface, and it has no ordinary hydrogen bond.", "pair_that_comes_nearest_to_a_bond_ang": {"adsorbate Br to surface Ru": 3.98}, "height_of_its_lowest_Br_over_the_outermost_Ru_ang": 3.95, "its_most_changed_bonds_free_and_adsorbed_ang": {"Br–Si": [[2.194, 2.196], [2.194, 2.192], [2.194, 2.195], [2.194, 2.195]]}, "largest_move_in_the_slab_but_for_H_ang": {"Ru": 0.0}, "shortest_distance_to_its_periodic_images_ang": 7.21}, "parts_of_the_energy_eV": {"straining_the_slab": 0.0, "straining_the_adsorbate": 0.0, "joining_the_two_in_those_shapes": -0.53}, "rVV10's_term_within_the_whole_eV": -0.43, "bader_charges_e": {"net_on_the_adsorbate's_atoms": 0.0}, "dipole_of_the_free_adsorbate_debye": 0.01, "work_function_clean_and_covered_eV": [5.08, 4.95], "d_band_centre_of_the_clean_site_from_the_fermi_level_eV": {"Ru": -1.82}, "vibrations": {"about": "Harmonic and unscaled. The slab is fixed. Modes against the surface are rough, and those under 100 cm⁻¹ aren't listed.", "free_per_cm": [489, 486, 486, 244, 134, 134, 134], "adsorbed_per_cm": [491, 477, 477, 244, 134, 134, 132], "change_of_zero_point_energy_on_adsorption_eV": 0.01}, "structure": {"about": "In Å, from the slab's nearest atom, with z along the outward normal.", "cell_ang": [[10.788, 0.0, 0.0], [-5.394, 9.343, 0.0], [0.0, 0.0, 28.0]], "adsorbate": ["Si -2.68 1.54 3.67", "Br -2.68 3.60 2.93", "Br -2.67 1.54 5.86", "Br -4.47 0.50 2.94", "Br -0.89 0.50 2.93"], "nearest_atoms_of_the_slab": ["H 0.00 0.00 0.00", "H -5.42 0.00 0.00", "H -2.71 4.70 0.00", "H -1.36 2.35 0.01", "H -2.71 0.00 0.01", "H -4.07 2.35 0.01", "Ru -2.71 3.12 -1.02", "Ru -1.37 0.79 -1.02", "Ru -4.06 0.79 -1.02", "H -4.06 -2.32 0.02"]}}, "as_the_other_functionals_relaxed_it": {"rev-vdW-DF2": {"lattice_longer_by_percent": 0.5, "distance_from_its_Br_to_Ru_ang": 4.04}, "vdW-DF2": {"lattice_longer_by_percent": 3.6, "distance_from_its_Br_to_Ru_ang": 4.18}}, "orbital_levels_from_the_vacuum_eV": {"about": "An empty level within 1.2 eV of the vacuum is left out.", "r²SCAN+rVV10": {"free_adsorbate": {"highest_filled": -7.7, "lowest_empty": -2.33}}}, "runs_below": "They are those on the slab with its adsorbate, and any that ran out of memory. The references' had like inputs, and are left out with their warnings. The first steps were stopped after six on purpose, which the DFT code can call a failure.", "run_times": ["relaxations with a learned potential, and not DFT (85 atoms): 14 s on one shared H100.", "search for poses with the learned potential PET-MAD-S 1.6.0 and D3 (85 atoms): 766 s on 16 vCPUs (AMD EPYC).", "r²SCAN+rVV10 first steps from several poses in the DFT code, 3 runs (85 atoms): 504 to 1,420 s each on 8 vCPUs (AMD EPYC, Intel Xeon).", "r²SCAN+rVV10 relaxation, 2 runs (85 atoms): 115 to 117 s each on 8 vCPUs (AMD EPYC, Intel Xeon).", "r²SCAN+rVV10 forces at displaced structures, for vibrations, in the DFT code (85 atoms): 2,825 s on 8 vCPUs (Intel Xeon).", "r²SCAN+rVV10 single point, 4 runs (85 atoms): 300 to 756 s each on 8 vCPUs (AMD EPYC, Intel Xeon).", "rev-vdW-DF2 relaxation (85 atoms): 119 s on 8 vCPUs (Intel Xeon).", "rev-vdW-DF2 single point (85 atoms): 118 s on 8 vCPUs (Intel Xeon).", "vdW-DF2 relaxation (85 atoms): 360 s on 8 vCPUs (Intel Xeon).", "vdW-DF2 single point (85 atoms): 96 s on 8 vCPUs (AMD EPYC)."]}